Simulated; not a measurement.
{"formula": "CeWO4Cl", "space_group": "P2_1/c", "property": "relaxed structure and ground state", "method": {"name": "revPBE+D3", "program": "dft", "in_general": "The crystal is relaxed with density functional theory in a plane-wave PAW code, using revPBE+D3, with spin. That is revPBE, a GGA functional, with the D3(BJ) correction for dispersion forces. DFT starts from a learned potential's guess (PET-MAD or PET-OMat) where that lies near the starting structure, and from the starting structure too where the guess goes far. A few collinear magnetic orders are tried wherever a moment survives, and the relaxation keeps the starting symmetry unless such an order lowers it. All this is at 0 K, for perfectly ordered crystals, without zero-point energy, spin–orbit coupling or a Hubbard U."}, "notes": ["Ce's 4f electrons are in the valence. Functionals often place such levels poorly, and we haven't tested revPBE+D3 on them."], "caution": "Some of these results are doubtful; see the notes after them.", "values": {"volume_Å3_per_atom": 15.75, "density_g_per_cm3": 6.38, "formation_energy_eV_per_atom": -2.495, "band_gap_eV": 0.14, "least_direct_gap_eV": 0.14, "magnetic_order": "ferromagnetic", "net_spin_moment_μB_per_formula_unit": 1.0, "largest_atomic_spin_moment_μB": 0.88}, "structure": {"cell": {"a": 19.635, "b": 5.949, "c": 7.698, "beta": 101.27}, "sites": [["Ce", "4e", 0.1043, 0.1911, 0.1772], ["Ce", "4e", 0.3957, 0.6919, 0.5735], ["W", "4e", 0.177, 0.7489, 0.4837], ["W", "4e", 0.3231, 0.248, 0.8074], ["O", "4e", 0.1315, 0.0211, 0.4752], ["O", "4e", 0.134, 0.0165, 0.9062], ["O", "4e", 0.1697, 0.6826, 0.7147], ["O", "4e", 0.2319, 0.2491, 0.2416], ["O", "4e", 0.2682, 0.7417, 0.0097], ["O", "4e", 0.33, 0.1814, 0.0455], ["O", "4e", 0.3667, 0.5163, 0.2733], ["O", "4e", 0.3684, 0.5205, 0.8441], ["Cl", "4e", 0.0103, 0.7336, 0.6314], ["Cl", "4e", 0.4896, 0.2342, 0.1209]], "relaxed_in": "revPBE+D3", "starting_structure": "a measured one from the Crystallography Open Database", "before_relaxation": {"space_group": "Pc", "cell": {"a": 19.606, "b": 5.895, "c": 7.801, "beta": 101.47}, "sites": [["Ce", "2a", 0, 0.0523, 0], ["Ce", "2a", 0.2076, 0.447, 0.8499], ["Ce", "2a", 0.5, 0.0542, 0.7458], ["Ce", "2a", 0.7077, 0.4475, 0.1028], ["W", "2a", 0.2817, 0.0029, 0.1087], ["W", "2a", 0.4254, 0.4984, 0.9294], ["W", "2a", 0.7819, 0.0014, 0.9141], ["W", "2a", 0.9262, 0.497, 0.7389], ["O", "2a", 0.2398, 0.276, 0.586], ["O", "2a", 0.2408, 0.2702, 0.1498], ["O", "2a", 0.2746, 0.0764, 0.8788], ["O", "2a", 0.335, 0.494, 0.9282], ["O", "2a", 0.3714, 0.008, 0.673], ["O", "2a", 0.4269, 0.4361, 0.705], ["O", "2a", 0.47, 0.243, 0.0193], ["O", "2a", 0.4741, 0.2338, 0.4542], ["O", "2a", 0.7403, 0.2711, 0.8424], ["O", "2a", 0.7413, 0.2776, 0.3952], ["O", "2a", 0.7705, 0.0649, 0.1379], ["O", "2a", 0.834, 0.487, 0.669], ["O", "2a", 0.8715, 0.028, 0.4291], ["O", "2a", 0.9343, 0.4565, 0.9679], ["O", "2a", 0.9731, 0.239, 0.2623], ["O", "2a", 0.9741, 0.2463, 0.7056], ["Cl", "2a", 0.0917, 0.4903, 0.0445], ["Cl", "2a", 0.1145, 0.0108, 0.8077], ["Cl", "2a", 0.5919, 0.4882, 0.7957], ["Cl", "2a", 0.615, 0.0153, 0.0579]]}}, "measured": ["The calculation began from the structure of COD 7714752 (Jiao et al., Dalton Transactions, 2023, doi:10.1039/d3dt03640e)."], "notes_on_the_results": {"notes": ["Relaxed CeWO₄Cl: space group P2_1/c, 56 atoms in the primitive cell, 15.75 Å³ per atom, 6.38 g/cm³", "The crystal began in space group Pc with 56 atoms in the primitive cell, and ended within 0.03 Å of this higher symmetry.", "Neighbours: Ce1 and Ce2 have 6 O at 2.44 to 2.56 Å and 3 Cl at 2.95 to 3.11 Å [1 more Cl at 3.86 to 3.87 Å]. W1 and W2 have 5 O (4 at 1.76 to 1.86 and 1 at 2.09 Å) [WO₅ trigonal bipyramid]. O1, O2, O7 and O8 have 1 W at 1.83 to 1.84 Å and 2 Ce at 2.44 to 2.50 Å. O3 and O6 have 2 W (1 at 1.85 to 1.86 and 1 at 2.09 Å) (155° apart) and 1 Ce at 2.56 Å. O4 and O5 have 1 W at 1.76 Å and 1 Ce at 2.48 to 2.49 Å. Cl1 and Cl2 have 3 Ce at 2.95 to 3.11 Å. The shortest Ce–W distance is 3.46 Å, W–W 3.85 Å and Ce–Ce 3.91 Å.", "DFT ends in this structure from the starting structure. From a learned potential's guess it ends with 2 of the 56 atoms over 0.15 Å from their places here, by up to 0.27 Å for W, and with other spins. That is 27 meV higher for all 56 atoms together, though on another k-mesh.", "Formation energy: −2.495 eV per atom, from fcc Ce (space group Fm-3m), bcc W (space group Im-3m), O₂ molecules and Cl₂ molecules.", "Magnetism: undecided, since the lowest states are too close to rank with confidence. One has a net moment of 0.5 μB per formula unit, and the results here are for another, which is ferromagnetic, with a net moment of 1.00 μB per formula unit (μ₀M = 0.106 T). The moments within atomic spheres, whose radii are about 0.4 of each atom's shortest bond and so grow with it, are Ce2 0.88, Ce1 0.88 μB.", "This is the lowest state found from 17 collinear starts. On the structure relaxed from parallel spins, rougher runs with fewer k-points give the states these energies in meV per Ce, by the share of pairs that are opposed: parallel, 0; none of Ce1–Ce1 at 3.91 Å, none of Ce2–Ce2 at 5.00 Å, none of Ce1–Ce1 at 5.00 Å and all of Ce1–Ce2 at 6.34 Å, +0.3; none of Ce1–Ce1 at 3.91 Å, all of Ce2–Ce2 at 5.00 Å, none of Ce1–Ce1 at 5.00 Å and all of Ce1–Ce2 at 6.34 Å, +0.3; all of Ce1–Ce1 at 3.91 Å, none of Ce2–Ce2 at 5.00 Å, all of Ce1–Ce1 at 5.00 Å and all of Ce1–Ce2 at 6.34 Å, +1.9. With each relaxed and with the full k-points, the best other state lies 2.3 meV per Ce higher. The list leaves out further states, from +0.3 up.", "Band gap (revPBE+D3): 0.14 eV, direct, at Γ. Both edges belong to the majority spin."], "on_the_method": {"caveats": ["D3's coefficients change steeply with this crystal's size, which may have given it a false cell, energy, modulus or magnetic order."]}}, "run_times": {"this_calculation": ["The learned potential PET-MAD, first guess at the structure, which DFT may not use (56 atoms): 25 s on 4 vCPUs (AMD EPYC).", "revPBE+D3 single point, 42 runs: from 47 s (56 atoms, 24 k-points, light settings) to 72 min (56 atoms, 24 k-points, spin-polarised, light settings) on 16 vCPUs, summing to 11 h.", "revPBE+D3 single point, 3 runs (112 atoms, spin-polarised): from 78 min (60 k-points) to 2.4 h (16 k-points, light settings) on 32 vCPUs (AMD EPYC), summing to 5.7 h.", "revPBE+D3 relaxation, with its SCF unconverged, 5 runs (56 atoms, spin-polarised): from 11 min (24 k-points) to 52 min (120 k-points) on 16 vCPUs, summing to 2.0 h.", "revPBE+D3 relaxation, 5 runs (56 atoms, spin-polarised): from 47 min (32 k-points, 10 steps) to 2.4 h (120 k-points, 11 steps) on 32 vCPUs (AMD EPYC), summing to 6.9 h.", "revPBE+D3 relaxation, 8 runs (56 atoms): from 8.0 min (18 k-points, spin-polarised, 5 steps) to 87 min (50 k-points, spin-polarised, 15 steps) on 16 vCPUs, summing to 4.7 h.", "revPBE+D3 single point, with its SCF unconverged (112 atoms, 60 k-points, spin-polarised): 2.0 h on 32 vCPUs (Intel Xeon).", "revPBE+D3 single point, with its SCF unconverged (112 atoms, 16 k-points, spin-polarised, light settings): 69 min on 16 vCPUs (AMD EPYC).", "revPBE+D3 single point, out of memory (112 atoms, 60 k-points, spin-polarised): 1 s on 32 vCPUs (AMD EPYC).", "revPBE+D3 single point with band energies, 3 runs (56 atoms, 100 k-points, spin-polarised): from 20 min (bands at 20 k-points) to 91 min (bands at 66 k-points) on 16 vCPUs, summing to 3.2 h.", "s-dftd3, D3 dispersion energies at several volumes (56 atoms): 2 s on 4 vCPUs (AMD EPYC).", "Together these used 814 vCPU-hours."]}}